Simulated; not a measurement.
{"formula": "La(CO3)F", "space_group": "P-62m", "property": "point defect", "of": {"defect": "O vacancy", "site": ["O", "3g", 0.4231, 0, 0.5]}, "method": {"name": "HSE06 supercell at one k-point, with the atoms held where r²SCAN left them after a search in PBEsol, and corrected for its size", "program": "VASP 6.6.1, with our DFT code for the band gap and the permittivities, and pydefect 0.10.1 for the correction", "known_error": "Seven anion vacancies' levels were 0.5 eV from measured ones on average."}, "notes": ["The remaining notes are on the crystal's structure and ground state.", "The gap in r²SCAN is typically 20 to 30% too narrow, by our tests."], "caution": "Some of these results are doubtful; see the notes after them.", "structure": {"cell": {"a": 7.254, "c": 4.922}, "sites": [["La", "3f", 0.3271, 0, 0], ["C", "3g", 0.6015, 0, 0.5], ["O", "3g", 0.4231, 0, 0.5], ["O", "6i", 0.6853, 0, 0.2715], ["F", "1a", 0, 0, 0], ["F", "2c", "1/3", "2/3", 0]], "relaxed_in": "r²SCAN", "starting_structure": "a calculated one from the Materials Project"}, "values": {"host_band_gap_eV": 6.84, "stable_charges": [2, 1, 0, -1, -2], "transition_levels": [{"charges": "+2/+1", "above_valence_band_eV": 2.75, "below_conduction_band_eV": 4.09}, {"charges": "+1/0", "above_valence_band_eV": 2.89, "below_conduction_band_eV": 3.95}, {"charges": "0/-1", "above_valence_band_eV": 5.81, "below_conduction_band_eV": 1.03}, {"charges": "-1/-2", "above_valence_band_eV": 5.97, "below_conduction_band_eV": 0.87}]}, "ground_state": {"method": "r²SCAN", "program": "our DFT code", "energy_above_hull_meV_per_atom": 0, "magnetic_order": "none"}, "notes_on_the_results": {"notes": ["The perfect crystal gains by a distortion that a defect or a carrier set off in another calculation, so it is probably unstable at 0 K, and these numbers are for the undistorted form.", "Charges from +2 to −2 were calculated, in a supercell of 108 atoms whose images lie 9.8 Å apart. There, at one mean-value k-point, away from Γ, VASP relaxed ten defect structures with PBEsol, and then, with r²SCAN, the best at each charge that the defect held. A relaxation stops, often at its first step in the second functional, once it is predicted to gain under 4 meV more in the first or 8 meV in the second, and that gain is counted. One that runs out of steps may have up to 50 meV left. The size correction (after Kumagai and Oba) uses a static permittivity of 12.6 to 13.6 by axis. Of two sites it is on the one that is lowest at a charge of +2, by 0.32 eV in PBEsol. Its other charges were started only there, and on another site its levels may differ.", "VASP then ran HSE06 on five of the defect's structures and on the perfect cell, with the atoms held. Those are the states that were stable in r²SCAN or might become so, and the hybrid hasn't tested any other charge. The valence-band top is the perfect cell's highest level, moved by r²SCAN's step from its k-point to the true top, and the gap of 6.8 eV is HSE06's by our DFT code.", "As the Fermi level rises through the gap, the defect's charge goes from +2 to +1, then 0, then −1, then −2. (+2/+1) lies 2.75 eV above the valence-band top and 4.09 eV below the conduction-band bottom. (+1/0) lies 2.89 eV above the valence-band top and 3.95 eV below the conduction-band bottom. (0/−1) lies 5.81 eV above the valence-band top and 1.03 eV below the conduction-band bottom. (−1/−2) lies 5.97 eV above the valence-band top and 0.87 eV below the conduction-band bottom.", "Counting from the valence-band top, the study from r²SCAN's energies, in the same gap, has (+2/+1) at 2.58 eV; (+1/0) at 2.77 eV; (0/−1) at 5.58 eV; (−1/−2) at 5.84 eV.", "At a charge of +2, its nearest C (at first 1.29 Å away) moves about 0.2 Å outwards. At a charge of +1, with one unpaired electron and 94% of the atoms' spin on one C and two O, its nearest C (at first 1.29 Å away) moves about 0.3 Å inwards. At a charge of 0, its nearest C (at first 1.29 Å away) moves about 0.5 Å inwards. At a charge of −1, with one unpaired electron and 53% of the atoms' spin on one C, its nearest C (at first 1.29 Å away) moves about 0.25 Å inwards. At a charge of −2, its nearest C (at first 1.29 Å away) moves about 0.2 Å inwards.", "Much of the conduction-band bottom lies on La, whose 4f levels r²SCAN misplaces, so the defect's levels are less sure than usual.", "The charges +1 and −1 are stable by 0.08 eV at most, which is within this method's error, so they may not all be stable. HSE06 often makes so wide a gap too narrow, by a few tenths of an eV or, in the widest, by over 2 eV, so levels may lie further from one edge or both than is given, and one just inside the true gap may be missed."]}, "run_times": {"this_property": ["Our DFT code, r²SCAN single point (18 atoms, 80 k-points): 11 s on 4 vCPUs (AMD EPYC).", "Our DFT code, HSE06 single point with band energies (18 atoms, 36 k-points, bands at 2 k-points): 55 s on 16 vCPUs (AMD EPYC).", "Our DFT code, r²SCAN single point with band energies (18 atoms, 96 k-points, bands at 4 k-points): 11 s on 4 vCPUs (AMD EPYC).", "Our DFT code, r²SCAN DFPT Γ-point phonons, permittivity and Born charges with their ground state (18 atoms, 80 k-points, further k-points of its own for the field's response): 50 s on 16 vCPUs (AMD EPYC).", "pydefect, finite-size charge corrections, 19 runs: 2 to 3 s each on 4 vCPUs, summing to 48 s.", "Its runs, timed or not, include those on the perfect crystal, and the semilocal search for the defect's structures."]}}